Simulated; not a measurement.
{"material": "amorphous SiO₂/largely crystalline HfO₂ with an oxide layer of 75% Ba and 25% Ti", "family": "dipole layers between amorphous silica and largely crystalline hafnia", "design": {"dopant": "Ba", "codopant": "Ti", "share": 25}, "added_cations_1e14_per_cm2": {"Ba": 5.44, "Ti": 1.81}, "method": "Learned potentials made this structure. NEP89 quenched the two films, and PET-MAD relaxed them, and then, with every mass set to 25 u, melted the middle of the stack at 5000 K, held it at 3200 K for 4.5 ps, cooled it to 1400 K in 9 ps and then to 100 K, and relaxed it. r²SCAN at 500 eV (PAW, Γ point, dipole correction) then relaxed it for up to 12 steps, towards 0.12 eV/Å. Atoms tagged 0 stayed where the potentials put them, and those tagged 2 moved as one body. The undoped stacks' and crystalline oxides' values were calculated beforehand in the DFT code, with the same PAW files. A threshold shift is the vacuum step of a blank, which is the same stack with a layer of HfO₂, less this stack's.", "check_against_measurements": "This method missed its check: for six elements, differences between mean shifts were 0.32 V off, where 0.25 was allowed and predicting no change gives 0.44. That supports a large change's direction, and not its size. The other quantities are unchecked. No measured shift was compared for Ba. Measured with Ti alone, in other stacks: about +0.25 V for 1 nm of its oxide (Maeng et al., Applied Physics Letters 96, 082905, 2010).", "limits": "There is no silicon channel, gate metal or fixed charge, and the layer was put at the interface by hand. The potentials have no explicit long-range electrostatics. PET-MAD's energies favour large dipoles more than r²SCAN's do, so it probably exaggerates differences between layers. The slab's free faces can set its gap. The melt's height is fixed by an assumed volume for each oxide, which the added thickness mostly repeats.", "note": "This is one small glass. Its step scatters from glass to glass by 0.6 to 1.2 V, depending on the layer, so only the mean of many is a prediction. A state's shares are as the DFT code divides it among the atoms, and another division would give other shares.", "zero_of_the_shifts": "The blank only adds HfO₂ to HfO₂, which should shift nothing, yet its vacuum step lies 0.26 ± 0.05 V from that of the stack with no layer, for an unknown cause. So the zero of these shifts is unsure by about that much, and those from the blank were mostly more negative than the measured ones.", "threshold_shift_of_all_cells_V": {"mean": -1.033, "standard_error": 0.081, "cells": 127, "mean_from_the_stack_with_no_layer": -0.768}, "r2SCAN": {"vacuum_step_hafnia_less_silica_eV": 1.86, "slab_gap_eV": 2.132, "highest_filled_state_shares": {"O": 0.95, "Si": 0.0, "Hf": 0.05, "Ba": 0.0, "Ti": 0.0}, "lowest_empty_state_shares": {"O": 0.58, "Si": 0.4, "Hf": 0.0, "Ba": 0.02, "Ti": 0.0}, "threshold_shift_V": -3.126, "largest_force_left_eV_per_angstrom": 0.087, "dopants": {"Ba": {"effective_coordination_number": 5.41, "oxygen_bond_angstrom": 2.735, "share_of_its_oxygens_on_Si": 0.69, "share_of_its_oxygens_on_Hf": 0.41}, "Ti": {"effective_coordination_number": 4.24, "oxygen_bond_angstrom": 1.851, "share_of_its_oxygens_on_Si": 0.56, "share_of_its_oxygens_on_Hf": 0.44}}, "Si_O_Si_bridges": 40, "oxygens_on_one_Si": 18, "O_O_bonds": 0}, "structure_from_the_learned_potentials": {"cell_angstrom": [10.5, 10.5, 30.0], "elements": "O O Si O O O O O O Si Si O Si Si Si O O O Si O O O Si O O O Si Si O O Si O O O Si O Si O O Si O O O O O Si O Si O Si Si O O Si Si Si O O O O O Si O O O O Si Si O O O O Hf O O Hf Hf O O Hf O O O Hf O O O O O O O O O Hf O O O Hf Hf O O Hf O Hf O O Hf O Hf O Hf O O O Hf O Hf Hf O O O O O Hf Hf O Hf Hf Hf Hf O O O O O O Hf O O O O Hf O O O Ba Ba O O O O O O O Ba Ba O Ba Ti Ti O Ba", "tags": "011110111000001011111011111000010110111000100010011000110110111011010101211221211111222112112222112221111222212121111222221121121111112211222222111111111111111111", "positions_angstrom": [[4.499, 5.243, 8.292], [1.867, 2.544, 10.02], [3.738, 5.147, 17.214], [0.182, 0.218, 15.866], [10.458, 7.967, 15.89], [5.368, 9.921, 8.122], [5.207, 8.786, 17.058], [0.19, 8.742, 11.139], [9.175, 7.495, 12.903], [0.792, 3.009, 8.943], [7.914, 2.068, 6.668], [8.447, 5.785, 8.802], [2.76, 0.124, 5.928], [0.438, 2.083, 6.158], [6.547, 7.866, 11.12], [2.792, 8.955, 5.514], [8.106, 5.996, 14.524], [6.743, 6.848, 12.353], [8.16, 6.066, 12.892], [2.345, 8.776, 17.132], [8.003, 8.555, 10.806], [0.823, 3.657, 5.773], [4.761, 10.323, 10.944], [5.53, 2.789, 12.012], [4.1, 0.597, 12.189], [7.287, 3.861, 10.252], [1.698, 3.098, 11.567], [3.788, 9.513, 8.316], [1.086, 4.467, 8.224], [6.609, 2.054, 5.663], [2.963, 7.455, 6.345], [5.801, 7.05, 9.874], [4.731, 3.863, 6.038], [4.621, 2.27, 14.392], [4.553, 6.008, 9.746], [4.02, 1.155, 5.509], [3.009, 5.661, 11.591], [3.801, 6.561, 16.401], [5.542, 9.053, 11.541], [8.201, 5.135, 7.345], [9.337, 1.757, 5.915], [6.716, 5.608, 6.776], [8.043, 2.033, 11.928], [8.079, 3.522, 7.372], [2.84, 0.066, 7.547], [6.01, 0.874, 8.538], [4.444, 4.993, 11.038], [5.057, 2.26, 6.196], [9.622, 5.495, 6.574], [8.696, 4.636, 10.066], [7.026, 3.278, 11.774], [3.342, 8.028, 7.822], [1.396, 0.926, 5.468], [5.08, 5.308, 6.763], [9.086, 8.781, 19.348], [3.782, 8.257, 16.416], [7.493, 1.018, 7.859], [0.443, 2.314, 12.158], [3.032, 6.331, 13.001], [1.676, 6.366, 6.362], [3.059, 6.663, 10.195], [4.345, 2.082, 12.864], [9.868, 3.528, 9.664], [4.261, 6.503, 5.965], [3.6, 9.743, 9.921], [9.076, 5.561, 11.34], [0.707, 5.04, 6.712], [9.275, 8.763, 11.886], [0.707, 1.94, 7.74], [1.649, 4.74, 11.352], [5.08, 1.998, 7.809], [5.801, 0.831, 10.138], [9.067, 4.687, 22.993], [5.581, 10.223, 20.919], [6.697, 0.134, 18.668], [3.816, 2.1, 24.099], [7.316, 2.101, 24.101], [5.076, 4.267, 16.941], [5.565, 6.049, 24.474], [2.212, 9.051, 19.285], [2.067, 10.241, 20.93], [5.524, 4.987, 20.841], [7.494, 0.639, 15.808], [9.126, 1.479, 16.255], [0.312, 8.824, 22.717], [9.068, 3.245, 24.523], [3.815, 8.823, 22.714], [3.85, 5.286, 18.857], [0.2, 5.175, 18.799], [3.819, 6.101, 22.515], [7.196, 2.641, 18.786], [0.94, 0.045, 18.644], [7.31, 8.822, 22.716], [9.06, 9.936, 23.0], [7.313, 6.103, 22.515], [9.061, 0.801, 24.473], [3.819, 2.71, 18.875], [0.301, 6.399, 20.393], [5.563, 9.939, 23.003], [7.32, 3.573, 22.707], [2.064, 3.242, 24.517], [0.372, 1.107, 20.262], [5.57, 2.315, 20.646], [5.616, 3.831, 19.152], [9.079, 4.975, 20.857], [0.316, 6.104, 22.514], [5.568, 4.689, 22.992], [5.564, 0.804, 24.48], [0.312, 7.346, 24.103], [2.032, 7.49, 20.665], [3.814, 7.347, 24.103], [3.857, 10.396, 18.961], [9.06, 8.491, 24.528], [7.329, 5.155, 18.887], [9.005, 3.702, 19.084], [2.054, 4.964, 20.792], [7.376, 6.434, 20.416], [0.314, 2.1, 24.097], [2.063, 6.047, 24.47], [3.818, 3.571, 22.705], [2.064, 0.8, 24.47], [0.312, 0.852, 22.514], [3.857, 7.874, 19.03], [7.209, 1.132, 20.28], [7.31, 7.347, 24.104], [9.41, 2.267, 14.441], [1.983, 3.746, 19.137], [2.063, 9.934, 22.998], [5.59, 9.038, 19.168], [3.853, 6.489, 20.486], [0.167, 8.1, 18.967], [9.092, 10.076, 20.456], [2.05, 2.256, 20.629], [3.745, 8.76, 14.91], [3.821, 0.852, 22.516], [2.063, 8.49, 24.526], [3.828, 1.24, 20.431], [9.034, 2.148, 20.468], [7.311, 0.853, 22.517], [0.316, 3.572, 22.703], [5.561, 8.494, 24.532], [2.067, 4.686, 22.992], [9.064, 6.049, 24.472], [5.566, 3.247, 24.518], [9.139, 9.607, 17.812], [5.304, 5.082, 14.32], [5.105, 1.176, 16.65], [7.548, 8.084, 18.986], [0.348, 2.632, 18.855], [5.657, 7.506, 20.644], [9.262, 10.133, 12.798], [9.109, 7.544, 20.655], [7.379, 4.463, 12.8], [2.309, 4.41, 17.074], [10.335, 5.313, 16.042], [0.519, 7.008, 9.594], [9.092, 3.312, 17.062], [1.639, 8.617, 13.727], [0.341, 9.318, 17.004], [9.456, 1.491, 12.873], [2.989, 2.909, 12.477], [7.688, 8.568, 15.774]]}, "structure_after_r2SCAN": {"cell_angstrom": [10.5, 10.5, 30.0], "elements": "O O Si O O O O O O Si Si O Si Si Si O O O Si O O O Si O O O Si Si O O Si O O O Si O Si O O Si O O O O O Si O Si O Si Si O O Si Si Si O O O O O Si O O O O Si Si O O O O Hf O O Hf Hf O O Hf O O O Hf O O O O O O O O O Hf O O O Hf Hf O O Hf O Hf O O Hf O Hf O Hf O O O Hf O Hf Hf O O O O O Hf Hf O Hf Hf Hf Hf O O O O O O Hf O O O O Hf O O O Ba Ba O O O O O O O Ba Ba O Ba Ti Ti O Ba", "tags": "011110111000001011111011111000010110111000100010011000110110111011010101211221211111222112112222112221111222212121111222221121121111112211222222111111111111111111", "positions_angstrom": [[4.499, 5.243, 8.292], [1.859, 2.502, 10.003], [3.784, 4.742, 17.271], [0.226, -0.161, 15.896], [10.504, 7.589, 15.989], [5.368, 9.921, 8.122], [5.244, 8.385, 17.118], [0.287, 8.572, 11.274], [9.177, 7.392, 12.979], [0.792, 3.009, 8.943], [7.914, 2.068, 6.668], [8.447, 5.785, 8.802], [2.76, 0.124, 5.928], [0.438, 2.083, 6.158], [6.634, 7.762, 11.109], [2.792, 8.955, 5.514], [8.088, 5.864, 14.566], [6.777, 6.736, 12.336], [8.174, 5.974, 12.94], [2.389, 8.376, 17.184], [8.108, 8.415, 10.805], [0.823, 3.657, 5.773], [4.822, 10.254, 10.94], [5.599, 2.715, 12.092], [4.193, 0.49, 12.21], [7.304, 3.814, 10.262], [1.746, 3.027, 11.572], [3.788, 9.513, 8.316], [1.086, 4.467, 8.224], [6.609, 2.054, 5.663], [2.963, 7.455, 6.345], [5.891, 6.954, 9.852], [4.731, 3.863, 6.038], [4.627, 2.1, 14.44], [4.618, 5.946, 9.773], [4.02, 1.155, 5.509], [3.122, 5.544, 11.637], [3.837, 6.167, 16.457], [5.639, 8.979, 11.461], [8.201, 5.135, 7.345], [9.337, 1.757, 5.915], [6.716, 5.608, 6.776], [8.1, 1.943, 11.898], [8.079, 3.522, 7.372], [2.84, 0.066, 7.547], [6.01, 0.874, 8.538], [4.519, 4.866, 10.999], [5.057, 2.26, 6.196], [9.622, 5.495, 6.574], [8.696, 4.62, 10.07], [7.087, 3.188, 11.786], [3.342, 8.028, 7.822], [1.396, 0.926, 5.468], [5.08, 5.308, 6.763], [9.143, 8.371, 19.422], [3.821, 7.865, 16.481], [7.493, 1.018, 7.859], [0.476, 2.304, 12.195], [3.155, 6.121, 13.078], [1.676, 6.366, 6.362], [3.165, 6.622, 10.279], [4.398, 1.97, 12.901], [9.868, 3.516, 9.642], [4.261, 6.503, 5.965], [3.628, 9.721, 9.92], [9.117, 5.522, 11.336], [0.707, 5.04, 6.712], [9.333, 8.634, 11.943], [0.707, 1.94, 7.74], [1.734, 4.671, 11.347], [5.08, 1.998, 7.809], [5.822, 0.808, 10.131], [9.128, 4.267, 23.042], [5.639, 9.816, 20.96], [6.744, -0.276, 18.703], [3.877, 1.68, 24.147], [7.377, 1.681, 24.149], [5.144, 3.902, 16.985], [5.626, 5.629, 24.522], [2.272, 8.636, 19.349], [2.131, 9.837, 20.973], [5.582, 4.582, 20.879], [7.537, 0.304, 15.842], [9.171, 1.104, 16.313], [0.373, 8.403, 22.766], [9.129, 2.825, 24.571], [3.876, 8.402, 22.762], [3.879, 4.864, 18.907], [0.281, 4.76, 18.845], [3.88, 5.681, 22.563], [7.27, 2.231, 18.847], [1.007, -0.365, 18.697], [7.371, 8.401, 22.764], [9.121, 9.515, 23.049], [7.374, 5.683, 22.563], [9.122, 0.381, 24.521], [3.886, 2.285, 18.904], [0.359, 5.988, 20.455], [5.624, 9.519, 23.052], [7.381, 3.152, 22.755], [2.126, 2.822, 24.565], [0.432, 0.7, 20.327], [5.629, 1.91, 20.689], [5.682, 3.417, 19.214], [9.142, 4.563, 20.89], [0.377, 5.683, 22.562], [5.629, 4.269, 23.04], [5.625, 0.384, 24.528], [0.373, 6.926, 24.152], [2.081, 7.08, 20.716], [3.875, 6.927, 24.152], [3.913, 9.98, 19.011], [9.121, 8.071, 24.576], [7.385, 4.751, 18.93], [9.068, 3.286, 19.158], [2.112, 4.553, 20.837], [7.435, 6.02, 20.471], [0.375, 1.679, 24.145], [2.124, 5.627, 24.518], [3.879, 3.151, 22.753], [2.125, 0.38, 24.518], [0.373, 0.432, 22.562], [3.91, 7.455, 19.084], [7.269, 0.716, 20.332], [7.371, 6.926, 24.153], [9.452, 1.978, 14.495], [2.039, 3.329, 19.193], [2.124, 9.514, 23.046], [5.637, 8.63, 19.236], [3.909, 6.074, 20.544], [0.201, 7.695, 19.015], [9.144, 9.664, 20.517], [2.111, 1.855, 20.668], [3.783, 8.404, 14.982], [3.882, 0.432, 22.564], [2.124, 8.07, 24.574], [3.889, 0.829, 20.484], [9.097, 1.732, 20.527], [7.372, 0.432, 22.565], [0.377, 3.152, 22.751], [5.622, 8.073, 24.58], [2.128, 4.266, 23.04], [9.125, 5.629, 24.52], [5.627, 2.827, 24.566], [9.201, 9.272, 17.888], [5.443, 4.83, 14.491], [5.104, 0.79, 16.705], [7.625, 7.676, 19.01], [0.399, 2.207, 18.894], [5.722, 7.097, 20.686], [9.287, 10.039, 12.767], [9.161, 7.139, 20.721], [7.482, 4.359, 12.804], [2.367, 3.993, 17.098], [10.434, 4.944, 16.17], [0.6, 6.906, 9.7], [9.144, 2.936, 17.102], [1.603, 8.35, 13.946], [0.382, 8.968, 17.095], [9.505, 1.377, 12.875], [3.057, 2.786, 12.433], [7.704, 8.196, 15.999]]}, "run_times": ["melt and quench of 2 cells with the learned potential PET-MAD, 64 runs (162 atoms): 2,388 to 5,431 s each on 4 vCPUs (AMD EPYC, Intel Xeon).", "r²SCAN relaxation, 127 runs (162 atoms): 102 to 823 s each on 16 vCPUs (AMD EPYC, Intel Xeon).", "HSE06 single point, 4 runs (162 atoms): 502 to 1,070 s each on 16 vCPUs (AMD EPYC, Intel Xeon)."]}